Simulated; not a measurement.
{"formula": "CsSn2VF8", "space_group": "P-1", "property": "refractive index and optical absorption", "method": {"name": "r²SCAN+U by independent particles, moved to HSE06's gap, without excitons, local fields, phonons or spin–orbit coupling", "program": "dft", "known_error": "We have no test on magnets, and in our tests on 54 other crystals with direct gaps over 1.2 eV, it missed the refractive index measured below the gap by 3% on average."}, "notes": ["In a magnet one shift for all transitions is crude, and those within an ion's own shell, which colour many such crystals, are missing.", "The onsets share the error of HSE06's gap. In our tests on 44 magnetic insulators of 3d metals, HSE06 missed the measured gap, mostly an edge of absorption, by 0.7 eV on average, and was usually too wide.", "Coordinates of k are in the reciprocal axes of the conventional cell.", "The remaining notes are on the crystal's structure and ground state.", "In our tests on five chlorides and bromides, the gap in r²SCAN with a U was up to 1.5 eV too narrow. We have tested no fluoride, whose gap may be several eV too narrow.", "r²SCAN+U can choose the wrong magnetic order, or give one to a crystal that really has none."], "caution": "Some of these results are doubtful; see the notes after them.", "values": {"refractive_index_at_long_wavelengths": 1.64, "electronic_permittivity": 2.68, "refractive_index_at_589_nm": 1.66, "refractive_index_at_589_nm_by_polarisation": {"at 39° from a": 1.61, "at 41° from b": 1.68, "nearly perpendicular to the ab plane": 1.69}, "birefringence_at_long_wavelengths": 0.067, "birefringence_at_589_nm": 0.078, "abbe_number": 34, "onset_of_direct_absorption_at_1_per_μm_eV": 3.58, "onset_above_band_gap_eV": 0.16, "onset_of_direct_absorption_at_10_per_μm_eV": 5.93, "direct_absorption_at_589_nm_per_μm": 0, "efficiency_of_an_ideal_solar_cell_0.5_μm_thick_by_direct_absorption_percent": 0.4}, "structure": {"cell": {"a": 4.892, "b": 5.301, "c": 8.424, "alpha": 82.49, "beta": 87.37, "gamma": 88.03}, "sites": [["Cs", "1a", 0, 0, 0], ["Sn", "2i", 0.5155, 0.5119, 0.2755], ["V", "1b", 0, 0, 0.5], ["F", "2i", 0.1928, 0.8148, 0.3461], ["F", "2i", 0.248, 0.2987, 0.4384], ["F", "2i", 0.2469, 0.8745, 0.6668], ["F", "2i", 0.2641, 0.4253, 0.1068]], "relaxed_in": "r²SCAN+U (U = 1 eV on V)", "starting_structure": "a calculated one from the Alexandria database"}, "ground_state": {"method": "r²SCAN+U", "program": "dft", "energy_above_hull_meV_per_atom": 55, "magnetic_order": "ferromagnetic", "kind_of_order_is_decided_in_this_method": false}, "notes_on_the_results": {"notes": ["Every transition is moved up by 1.61 eV, which makes the least direct gap 3.44 eV, as in HSE06. The band gap in HSE06 is 3.41 eV, and without phonons nothing is absorbed between the two.", "The transition across r²SCAN+U's least direct gap, at the zone-boundary point k = (0, 0.5, 0), is forbidden or nearly so: its Kane energy 2|p|²/m is under 0.01 eV. The first transition at that point whose mean Kane energy is 1 eV or more lies 2.84 eV higher.", "Some polarisation reaches 1 per μm at 3.48 eV, but from 3.65 to 4.32 eV none does, and only at 5.90 eV do they all. The first polarisation lies at 51° from b and the last at 36° from a, 88° apart. In between, the strongest absorption falls back to 0.00 per μm, at 3.82 eV.", "Up to 10 eV, the mean ε₂, smoothed by 0.1 eV, has peaks of 0.35 at 4.5 eV, 2.3 at 6.6 eV, 2.4 at 7.5 eV and 2.4 at 9.1 eV.", "A weaker band lies below the main absorption, and the onset at 1 per μm may be either's.", "The remaining notes are on the crystal's structure and ground state.", "Started from a learned potential's guess instead, DFT relaxes the crystal into another form, with space group P-1 and 18.67 Å³ per atom, which is 6 meV per atom lower, and which the energy above the hull doesn't count.", "The magnetic order is undecided, since the lowest states are too close to rank with confidence."]}, "run_times": {"this_property": ["HSE06 single point with band energies (12 atoms, 36 k-points, bands at 6 k-points, spin-polarised): 85 s on 16 vCPUs (Intel Xeon).", "r²SCAN+U single point with independent-particle optics (12 atoms, 196 k-points, 98-point k-mesh for the optics, 103 bands, k·p interpolation between the k-points, spin-polarised): 1.8 min on 16 vCPUs (Intel Xeon).", "r²SCAN+U single point with independent-particle optics (12 atoms, 196 k-points, 1 k-point for the optics, 24 empty bands, spin-polarised): 52 s on 16 vCPUs (Intel Xeon).", "Together these used 66 vCPU-minutes."]}}